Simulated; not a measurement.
{"formula": "MgAs4", "space_group": "P4_12_12", "property": "large polarons", "method": {"name": "r²SCAN, by Fröhlich's model and Feynman's solution of it, from the band masses, the Born charges and the vibrations at Γ", "program": "dft", "known_error": "In our tests on six simple semiconductors and halides, the electrons' coupling lay within 20% of the value that follows from measurements in five (listed by Devreese, arXiv:cond-mat/0004497) and was half of it in CuCl (whose measured phonon we took from memory), and holes, edges of d or f bands and compounds of Pb, Bi or Po weren't tested."}, "notes": ["Spin–orbit coupling is left out. Where an edge is made of the levels of As, other than s levels, it can change that carrier's mass severalfold, and the other values change with the mass.", "Masses are in electron masses, at the polar phonons' energy from each band edge, and α is the Fröhlich coupling. The model leaves out short-range forces, which can trap a carrier whatever its α.", "Here k is in the reciprocal vectors of the cell that is given.", "The remaining notes are on the crystal's structure and ground state.", "The gap in r²SCAN is typically 20 to 30% too narrow, by our tests."], "caution": "Some of these results are doubtful; see the notes after them.", "values": {"electron_frohlich_coupling": 0.531, "electron_polaron_binding_meV": 13, "electron_polaron_mass_m_e": 1.5, "hole_frohlich_coupling": 0.486, "hole_polaron_binding_meV": 12, "hole_polaron_mass_m_e": 1.1, "mean_longitudinal_polar_phonon_meV": 23}, "structure": {"cell": {"a": 5.435, "c": 15.895}, "sites": [["Mg", "4a", 0.1974, 0.1974, 0], ["As", "8b", 0.0205, 0.9007, 0.1251], ["As", "8b", 0.0692, 0.676, 0.7975]], "relaxed_in": "r²SCAN", "starting_structure": "a measured one from the Crystallography Open Database"}, "ground_state": {"method": "r²SCAN", "program": "dft", "energy_above_hull_meV_per_atom": 0, "magnetic_order": "none"}, "notes_on_the_results": {"notes": ["ε∞ is 11.22 and ε₀ is 14.5, and 1/ε∞ − 1/ε₀, as a mean over directions, is 0.0197. The longitudinal polar modes that screen most lie between 12 and 37 meV.", "Electrons, at a point near k = (0.07, 0.07, 0.05): the conductivity mass is 1.3, and α uses ⟨√m⟩² = 1.2. Summed over the polar modes, α is 0.53, and with a mean phonon of 24 meV the length √(ħ/2mω) is 11.4 Å. The polaron is bound by 12.6 meV, and its mass is 1.5.", "Holes, at Γ: the conductivity mass is 1.0, and α uses ⟨√m⟩² = 1.0. Summed over the polar modes, α is 0.49, and with a mean phonon of 24 meV the length √(ħ/2mω) is 12.6 Å. The polaron is bound by 11.5 meV, and its mass is 1.1. Another valley at a point near k = (0.38, 0.38, 0), 0.08 eV further from the gap, is left out.", "Each band within 0.12 eV of an edge is calculated out to 0.4 Å⁻¹ from it, and interpolated smoothly between the calculated directions. The conductivity mass is from the carriers' mean squared speed in those bands, by Boltzmann's weights. Their kT is set to two fifths of the phonons' energy, so that a parabolic band's current would be carried at that energy.", "For the coupling and the range of masses, a band is taken as a parabola in each direction, which understates α and the polaron's mass where it flattens further out. Where it doesn't reach the phonons' energy, the parabola is fitted where it comes nearest to that, and is rough. In the coupling, a split-off band counts by its Boltzmann factor at 300 K, or is left out if it's over 0.04 eV away and flat in some direction. A polaron's mass is the conductivity mass times the factor that Feynman's whole solution gives for the ellipsoid that best fits its band.", "With so narrow a calculated gap, ε∞ and a light band's mass can be far off, and the polarons' values with them."]}, "run_times": {"this_property": ["r²SCAN DFPT Γ-point phonons, permittivity and Born charges with their ground state (20 atoms, 50 k-points, further k-points of its own for the field's response): 3.2 min on 16 vCPUs (AMD EPYC).", "r²SCAN single point with band energies, 2 runs (20 atoms, 18 k-points): 22 s (bands at 49 k-points) and 88 s (bands at 190 k-points) on 16 vCPUs (AMD EPYC).", "r²SCAN single point with band energies, 4 runs (20 atoms, 18 k-points): from 19 s (bands at 1 k-point) to 26 s (bands at 7 k-points) on 4 vCPUs (AMD EPYC), summing to 91 s.", "Together these used 87 vCPU-minutes."]}}